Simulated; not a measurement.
{"property": "capture of carriers at a defect's level", "host": "rutile TiO₂", "formula": "TiO2", "space_group": "P4_2/mnm", "defect": "a vacancy of Ti", "symbol": "v_Ti", "level": "(0/-1)", "series": ["Capture at the levels of v_Ti in rutile TiO₂", "Capture at the (0/-1) level of v_Ti in rutile TiO₂, alone and with a neighbouring defect", "Capture at the (0/-1) level of defects on a site of Ti in rutile TiO₂", "Capture at the (0/-1) level of a vacancy on a cation's site, in several hosts"], "method": "Every value is calculated by DFT, and not measured, in our plane-wave PAW DFT code. Each is under its method's name: the screened hybrid HSE06; DD-r²SCAN, which is r²SCAN with a share of 1/ε∞ = 0.143 of unscreened exact exchange; the middle-range hybrid HISS; or plain r²SCAN, whose gap is too narrow. The cell has 144 sites, on r²SCAN's lattice, with one mean-value k-point and smooth cutoffs centred on 510 eV (HSE06 and HISS) and 540 eV (DD-r²SCAN and r²SCAN). Each charge's start came from a search of many sites, shapes and spins in r²SCAN and HSE06, on an earlier build. HSE06 relaxed those starts. To find two states that a downhill path joins, one charge's structure is then given the other charge and relaxed. Each method relaxed both states at those spins, and followed each along the line through the minima, with closed shells kept unpolarised. Lower electronic states were searched for at both minima's structures, and not at the other points. The points take a looser SCF tolerance than the default, which moved a test's energy by under 0.2 meV. Where the carrier leaves its orbital on the defect, the difference of the two curves is extended as a straight line. Levels have Kumagai and Oba's correction (Phys. Rev. B 89, 195205), and count from that method's own band edges. The ions beyond the cell are added, as a second vibration that a point charge displaces, to the relaxation energies, Huang–Rhys factors, light, barriers and cross-sections. Cross-sections follow Alkauskas, Yan and Van de Walle (Phys. Rev. B 90, 075202), on each method's anharmonic curves. All take HSE06's electron–phonon coupling with the bands within 26 meV of the edge, uncorrected for the cell's charge, and a point charge's Sommerfeld factor at HSE06's harmonic mean mass. That analysis is by our own code. There is no spin–orbit coupling, dispersion term, vibrational entropy or narrowing of the gap by vibrations.", "lab_check": {"result": "This kind missed most of the marks that were set before it was compared with measurements. Only its levels passed. The figures are HSE06's, mostly for Si, Ge and GaN, and no gate oxide or silicon nitride was checked.", "levels": "Passed in HSE06 and DD-r²SCAN, and missed in the other two. 55 of 57 were found, and missed by 0.13 eV on average (10% of the gap), and by up to 0.67. DD-r²SCAN's missed by 0.13, HISS's by 0.18 and r²SCAN's by 0.28. Differences within a host missed by 0.14 eV, which is 90% of their mean size, though those over 0.2 eV had the right sign in 93% of pairs. The only three in oxides (Ga₂O₃ and ZnO) were all about 0.4 eV too shallow (34 to 71% of their depth). HSE06's gaps of GaN and AlN are 8% too narrow, and the other hybrids' 5 to 16% too wide. Oxides' gaps may be further off.", "relaxation_energies": "Missed. 20 were too large by 0.17 eV on average (53% of the measured mean), as an offset and not a factor, and the other hybrids' were larger still. In GaN about 0.07 eV of that comes from how the measured ones are defined. Changes within a host were good to 28%, and those over 0.1 eV had the right sign in 96% of pairs. Ten phonon energies were 37% too low, largely as they leave out the ions beyond the cell.", "light": "Missed. All 16 energies were too low, by 0.45 eV on average (17%; DD-r²SCAN's missed by 12% and HISS's by 11%) and by up to 1.3 in ZnO, though changes over 0.2 eV within a host all had the right sign. Ten widths in GaN were within 11% on average, but their order was unreliable.", "cross_sections": "Missed badly. 30 of 44 got a value. The 16 that release under three times their relaxation energy were off by a median factor of 10, and by up to 10⁵. The other 14 were off by a median factor of about 6,000, and by up to 10¹⁰ or more, nearly all too low, as were all 7 at attractive centres.", "barriers": "Missed. The cross-sections' own had a value for only 11, which missed by 0.02 eV on average, or as much as their size. Of the 16 classical barriers on the curves, 8 were under 0.1 eV, and the rest were 0.12 to 2.3 eV. So a high barrier or a small cross-section here doesn't show that the real capture is slow."}, "known_error": "A random sample, of 69 levels of 25 defects, was repeated in HSE06 in a cell about twice as large, at one k-point. In gaps over 2 eV the levels moved by 0.3% of the gap on average, the relaxation energies by 1.5% of their mean and the barriers by 5% of theirs. In narrower gaps those were 1.3%, 7% and 27%, the last mostly in a few cases. Cross-sections typically moved under twofold, but at worst by over 10⁵ (in Ge). By the later, fuller set of those repeats, about one in nine distances between the minima, and one in seven Huang–Rhys factors, moved by 10% or more. Searching 26 crossings in all coordinates changed their barriers by about 20% of their mean, and lowered 5 by over 0.1 eV. In a small cell, VASP's HSE06 repeated 172 sums of the two relaxation energies to 0.3% of their mean in the wider gaps, and to 0.5% in the narrower. In one more it ended in another electronic state, and was 55% higher. A barrier that rests on an extended curve is rough. Searching 61 defects again, with three times the random moves, found a lower state at 7 of their 183 stable charges (4%).", "definitions": "Q is the mass-weighted distance along the straight line from the higher charge's minimum (x = 0) to the lower's (x = 1). A charge's relaxation energy is its energy at the other's structure above its own minimum. Its phonon energy is from the cell's curvature along Q about that minimum, and its Huang–Rhys factor counts the phonons in its relaxation. A barrier on the curves is the least classical energy at which the two states meet, with the carrier at its band's edge. Tunnelling or a crossing off the line can make a real activation energy far lower, and a repulsive centre's field adds to it. Marcus's is (released − λ)²/4λ, for the mean relaxation energy λ, where the two are within twofold. A capture is inverted if it releases more than the final charge's relaxation energy. Light's energies are vertical ones, between the level and that band's edge. They're given where they lie in the gap and both charges keep the carrier on the defect, and don't show that it glows. A width is at half height, for a Gaussian. It takes one vibration along the line for all those in the cell, and so is narrower than they would give wherever soft and stiff ones both take part. A cross-section is for direct capture by many phonons alone, into one final structure, and is the coefficient over √(3kT/m), with the density-of-states mass. It leaves out capture through excited or hydrogen-like states, other vibrations, Auger capture and light, so a real one can be far larger. The carrier is taken to be in its band, though many oxides trap holes by themselves. A host's atom between the sites, with an empty site beside it, has sometimes just swung aside by about 1 Å, with its bonds whole. A small v is a vacancy.", "notes_with_values_in_HSE06_unless_they_name_another_method": ["This host has a very soft polar vibration, so its values depend more than most on the cell and the lattice.", "In this host HSE06 traps a hole with no defect, about 0.23 eV from its band's edge, and an electron about 0.21 eV from its own. So a defect binds one only by as much as its level is deeper than that.", "Some of these results are doubtful; see the notes after them."], "band_gap_eV": {"HSE06": 3.42, "DD-r²SCAN": 3.47, "HISS": 4.16, "r²SCAN": 2.22}, "level_above_valence_band_eV": {"HSE06": 1.42, "DD-r²SCAN": 1.43, "HISS": 1.85, "r²SCAN": 0.65}, "distance_between_the_minima_u½Å": {"HSE06": 5.66, "DD-r²SCAN": 5.91, "HISS": 5.71, "r²SCAN": 6.02}, "longest_move_of_an_atom_Å": {"HSE06": 0.96, "DD-r²SCAN": 1.02, "HISS": 0.98, "r²SCAN": 1.05}, "part_of_each_relaxation_energy_from_ions_beyond_the_cell_eV": 0.26, "states": [{"charge": 0, "net_spin_μB": 2, "structure_in_HSE06": "One O lies between the sites, with 1 O at 1.19 Å. A 6-fold site of Ti is empty, 1.11 Å from the O. A 3-fold site of O is empty, 1.28 Å from the O. The two empty sites are 1.95 Å apart. Of the host's other atoms, these have drawn apart: Ti–O from 1.95 to 2.62 Å.", "relaxation_is_a_rough_one_from_an_extended_curve_in": "HSE06, DD-r²SCAN and r²SCAN", "relaxation_energy_eV": {"HSE06": 1.62, "DD-r²SCAN": 1.54, "HISS": 1.81, "r²SCAN": 1.19}, "phonon_energy_meV": {"HSE06": 19, "DD-r²SCAN": 19, "HISS": 20, "r²SCAN": 19}, "Huang_Rhys_factor": {"HSE06": 73.0, "DD-r²SCAN": 70.0, "HISS": 80.0, "r²SCAN": 53.0}}, {"charge": -1, "net_spin_μB": 1, "structure_in_HSE06": "One O lies between the sites, with 1 O at 1.29 Å and 1 Ti at 2.25 Å. A 6-fold site of Ti is empty, 1.69 Å from the O. A 3-fold site of O is empty, 1.09 Å from the O. The two empty sites are 1.98 Å apart.", "relaxation_energy_eV": {"HSE06": 1.7, "DD-r²SCAN": 1.64, "HISS": 1.88, "r²SCAN": 1.4}, "phonon_energy_meV": {"HSE06": 28, "DD-r²SCAN": 27, "HISS": 29, "r²SCAN": 26}, "Huang_Rhys_factor": {"HSE06": 55.0, "DD-r²SCAN": 53.0, "HISS": 59.0, "r²SCAN": 47.0}}], "electron_capture": {"reaction": "v_Ti(0) + e⁻ → v_Ti(-1)", "centre": "neutral", "energy_released_eV": {"HSE06": 2.0, "DD-r²SCAN": 2.05, "HISS": 2.3, "r²SCAN": 1.57}, "barrier_rests_on_an_extended_curve_in": "HSE06, DD-r²SCAN and r²SCAN", "barrier_on_the_curves_eV": {"HSE06": 0.03, "DD-r²SCAN": 0.05, "HISS": 0.05, "r²SCAN": 0.01}, "Marcus's_barrier_eV": {"HSE06": 0.02, "DD-r²SCAN": 0.03, "HISS": 0.03, "r²SCAN": 0.01}, "emitted_light_eV": {"HSE06": 0.31, "DD-r²SCAN": 0.41, "HISS": 0.42, "r²SCAN": 0.17}, "absorbed_light_that_frees_the_carrier_eV": {"HISS": 4.12}, "doubts_on_the_cross_section": "The coupling along the line is very weak, as it is where symmetry forbids it, so other vibrations, or a band just past the edge, may carry the capture. In HSE06, DD-r²SCAN and HISS the curves cross close to the minimum at which the coupling was taken, where a coupling that is linear in the move vanishes, so the cross-section may be off tenfold or more, mostly by being too small.", "direct_multiphonon_cross_section_at_300_K_cm²": {"HSE06": 2.2e-18, "DD-r²SCAN": 1.5e-18, "HISS": 1.6e-18}, "its_range_among_the_hybrids_in_decades": 0.2, "in_HSE06": {"coupling_eV_per_u½Å": 0.0026, "coupling_taken_at": "v_Ti(0)", "Sommerfeld_factor_at_300_K": 1.0, "coefficient_at_300_K_cm³_per_s": 2.8e-11, "cross_section_cm²": {"150 K": 1.7e-18, "450 K": 2.4e-18}, "its_activation_energy_near_300_K_eV": 0.01}}, "hole_capture": {"reaction": "v_Ti(-1) + h⁺ → v_Ti(0)", "centre": "attractive", "energy_released_eV": {"HSE06": 1.42, "DD-r²SCAN": 1.43, "HISS": 1.85, "r²SCAN": 0.65}, "barrier_rests_on_an_extended_curve_in": "HSE06, DD-r²SCAN and r²SCAN", "barrier_on_the_curves_eV": {"HSE06": 0.01, "DD-r²SCAN": 0.0, "HISS": 0.0}, "Marcus's_barrier_eV": {"HSE06": 0.01, "DD-r²SCAN": 0.0, "HISS": 0.0, "r²SCAN": 0.08}, "absorbed_light_that_frees_the_carrier_eV": {"HSE06": 3.11, "DD-r²SCAN": 3.07, "HISS": 3.73, "r²SCAN": 2.05}, "doubts_on_the_cross_section": "An attractive centre often captures much faster through its hydrogen-like states.", "direct_multiphonon_cross_section_at_300_K_cm²": {"HSE06": 7.4e-15, "DD-r²SCAN": 1.1e-14, "HISS": 1e-14, "r²SCAN": 3.7e-16}, "its_range_among_the_hybrids_in_decades": 0.2, "in_HSE06": {"coupling_eV_per_u½Å": 0.0091, "coupling_taken_at": "v_Ti(0)", "Sommerfeld_factor_at_300_K": 1.3, "coefficient_at_300_K_cm³_per_s": 5.3e-08, "cross_section_cm²": {"150 K": 1.3e-14, "450 K": 5.3e-15}, "its_activation_energy_near_300_K_eV": -0.02}}, "agreement_between_methods": {"the_level_lies": {"in the gap's lower half": "HSE06, DD-r²SCAN, HISS and r²SCAN"}, "the_lower_barrier_on_the_curves_is": {"neither, within 0.05 eV or both too high": "HSE06 and HISS", "the hole's": "DD-r²SCAN", "the electron's": "r²SCAN"}, "the_electron's_capture_is": {"inverted": "HSE06, DD-r²SCAN, HISS and r²SCAN"}, "the_hole's_capture_is": {"not inverted": "HSE06, DD-r²SCAN and r²SCAN", "inverted": "HISS"}, "range_of_λ_among_the_hybrids_as_percent_of_its_mean": 15}, "atoms_in_HSE06": {"orbital_that_takes_the_carrier": "By Löwdin's projections at x = 0.44 and one k-point, which can make like atoms differ, it has 43% on O1 (mostly p), 38% on O2 (mostly p) and 5% on Ti3 (mostly d), and 1% on the half of the atoms that is furthest from the defect.", "bonds_and_near_distances_that_change_most_Å_from_0_to_-1": ["Ti1–O1 2.843 → 2.140", "Ti2–O1 3.069 → 2.378", "O4–O2 2.749 → 3.321", "Ti4–O2 2.618 → 3.149", "Ti3–O2 2.420 → 2.246", "O7–Ti5 2.247 → 2.364", "O1–O2 1.186 → 1.290", "O5–O2 2.680 → 2.738", "O5–O3 2.984 → 3.019"], "columns": "atom | place at x = 0, in Å from the defect's middle | move to x = 1, in Å | moments at x = 0 and 1, in μB | Bader charges likewise", "nearest_atoms": ["O1 | -0.35 0.28 0.13 | -0.15 -0.43 -0.85 | 1.01 0.38 | 0.06 -0.44", "O2 | -0.55 1.38 0.53 | -0.30 -0.53 -0.51 | 0.82 0.53 | -0.13 -0.30", "O3 | 2.05 -1.14 0.67 | 0.02 0.00 -0.01 | 0.00 0.00 | -1.05 -1.05", "O4 | 1.54 1.27 2.30 | -0.01 0.03 -0.02 | 0.01 0.00 | -1.08 -1.08", "O5 | 1.62 1.26 -1.04 | 0.01 0.05 0.01 | 0.01 0.00 | -1.10 -1.08", "O6 | -0.37 -0.69 2.39 | -0.01 0.04 -0.05 | 0.02 0.00 | -1.08 -1.07", "Ti1 | 0.79 0.52 -2.46 | -0.02 -0.06 0.14 | 0.01 0.01 | 2.38 2.42", "Ti2 | -1.90 -2.21 -0.79 | 0.05 0.10 0.01 | 0.00 0.01 | 2.38 2.41", "Ti3 | -1.82 2.78 -0.98 | 0.11 -0.10 0.03 | 0.02 0.01 | 2.38 2.40", "Ti4 | -1.85 2.76 2.33 | 0.02 -0.03 0.01 | 0.01 0.00 | 2.39 2.38", "O7 | -2.47 3.42 0.67 | 0.08 -0.09 0.00 | 0.01 0.00 | -1.24 -1.24", "Ti5 | -4.10 4.97 0.66 | 0.01 0.01 0.00 | 0.00 0.00 | 2.44 2.43"]}, "curves_in_HSE06": {"columns": "x | Q in u½Å | the cell's energy in eV above its own minimum, of v_Ti(0) | of v_Ti(-1). Brackets mark a point that the curve leaves out, as one charge's electrons are changing their state there or before it, and a dash one that wasn't obtained.", "points": ["-1.13 | -6.40 | 2.639 | –", "-0.88 | -4.97 | 1.441 | –", "-0.62 | -3.49 | 0.643 | (2.677)", "-0.31 | -1.77 | 0.149 | (2.061)", "0.00 | 0.00 | 0.000 | 1.438", "0.11 | 0.63 | 0.017 | 1.225", "0.22 | 1.26 | 0.068 | 1.017", "0.33 | 1.89 | 0.151 | 0.816", "0.44 | 2.52 | 0.268 | 0.620", "0.56 | 3.15 | 0.419 | 0.435", "0.67 | 3.78 | 0.603 | 0.268", "0.78 | 4.41 | 0.821 | 0.129", "0.89 | 5.04 | 1.067 | 0.035", "1.00 | 5.66 | (1.324) | 0.000", "1.23 | 6.95 | (1.632) | 0.168", "1.43 | 8.07 | – | 0.613", "1.64 | 9.26 | – | 1.393", "1.87 | 10.57 | – | 2.571"]}, "host_crystal": {"primitive_cell_Å": ["0.0000 0.0000 2.9532", "4.5962 0.0000 0.0000", "0.0000 4.5962 0.0000"], "supercell_matrix": [[3, 0, 2], [-3, 2, 0], [-3, 0, 2]], "nearest_image_Å": 12.8, "means_over_directions_in_r²SCAN": {"optical_permittivity": 7.0, "static_permittivity": 562.0, "mean_longitudinal_optical_phonon_meV": 95}, "masses_of_one_band_and_valley_in_HSE06": {"electron": {"density_of_states": 0.89, "harmonic_mean": 0.84}, "hole": {"density_of_states": 2.6, "harmonic_mean": 2.6}}}, "notes_on_the_results": {"notes_with_values_in_HSE06_unless_they_name_another_method": ["v_Ti(-1) is never the lowest charge (a negative U), by at least 0.33 eV: 0 and -4 are equal at 1.09 eV from the valence band's edge.", "In HSE06, DD-r²SCAN, HISS and r²SCAN an atom moves by over 0.6 Å, so one straight vibration describes the change only roughly."]}, "run_times": ["HSE06 relaxation and search for lower electronic states in our DFT code, 3 runs (143 atoms): 29 to 34 s each on one H100.", "HSE06 in our DFT code: both charges' relaxations, the points of both curves, and the searches for lower electronic states (143 atoms): 238 s on one H100.", "HSE06 relaxation of the perfect supercell, and band edges in the primitive cell, in our DFT code (144 atoms): 18 s on one H200.", "HSE06 electron–phonon couplings with the band edges in our DFT code (143 atoms): 146 s on one H100.", "DD-r²SCAN in our DFT code: both charges' relaxations, the points of both curves, and the searches for lower electronic states (143 atoms): 285 s on one H100.", "DD-r²SCAN relaxation of the perfect supercell, and band edges in the primitive cell, in our DFT code (144 atoms): 30 s on one H200.", "HISS in our DFT code: both charges' relaxations, the points of both curves, and the searches for lower electronic states (143 atoms): 306 s on one H100.", "HISS relaxation of the perfect supercell, and band edges in the primitive cell, in our DFT code (144 atoms): 29 s on one H100.", "r²SCAN in our DFT code: both charges' relaxations, the points of both curves, and the searches for lower electronic states (143 atoms): 1,117 s on 32 vCPUs (AMD EPYC 9755).", "r²SCAN relaxation of the perfect supercell, and band edges in the primitive cell, in our DFT code (144 atoms): 14 s on 32 vCPUs (AMD EPYC)."]}